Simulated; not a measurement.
{"formula": "Ca3BiAs", "space_group": "Pmmn", "property": "Seebeck coefficient against doping and temperature", "of": {"carriers": "holes"}, "method": {"name": "Boltzmann equation at a constant relaxation time, on r²SCAN's bands with spin–orbit coupling and without rVV10", "program": "The DFT code and BoltzTraP2 26.3.1", "known_error": "In our tests on 18 doped crystals with gaps under 1 eV in r²SCAN, it missed 76 measured coefficients by 24 μV/K in the median, and nine in ten by under 100. Our checks add no k-points between the lines that a note describes, so a value can occasionally be off by several times what they show, above all where many bands cross near an edge, as in a supercell."}, "notes": ["Each mass is that of one parabolic band with as many holes and the same conductivity or Seebeck coefficient. Those are of the holes alone, and count the undoped crystal's own among them.", "While one sign of carrier conducts, the coefficient depends on how the relaxation time changes with energy, and not on its length. The second set of values has scattering in proportion to the density of states, which in doped crystals missed measurements by more, nearly always falling short, and sometimes had the wrong sign.", "The highest power factor is sought among the dopings of 10¹⁷ to 10²¹ per cm³ that give the coefficient the carriers' own sign, and leave the Fermi level within 0.5 eV of the gap.", "Doping only moves the Fermi level in the static crystal's bands, which is crude at 10²¹ per cm³. Phonon drag and polarons are left out, and whether the crystal can be so doped or so heated isn't calculated.", "The remaining notes are on the crystal's structure and ground state.", "Without spin–orbit coupling, the gap in r²SCAN+rVV10 of a compound of Pb, Bi or Po can be far wider than the real one, as it is in PbTe and Bi₂Te₃.", "With spin–orbit coupling a gap in r²SCAN+rVV10 is usually too narrow, so it needn't be nearer the real one than the gap without."], "caution": "Some of these results are doubtful; see the notes after them.", "values": {"net_doping_per_cm3": [1e+18, 1e+19, 1e+20, 1e+21], "seebeck_coefficient_microvolt_per_K": {"300 K": [496, 300, 118, 33], "600 K": [570, 381, 191, 74], "900 K": [-4, 392, 251, 109]}, "seebeck_coefficient_with_scattering_by_density_of_states_microvolt_per_K": {"300 K": [448, 255, 87, -33], "600 K": [523, 333, 141, -13], "900 K": [99, 348, 186, 20]}, "seebeck_coefficient_by_axis_microvolt_per_K": {"a": {"300 K": [499, 302, 115, 58], "600 K": [576, 386, 197, 105], "900 K": [103, 422, 272, 140]}, "b": {"300 K": [494, 299, 119, 9], "600 K": [572, 376, 184, 36], "900 K": [408, 416, 231, 66]}, "c": {"300 K": [518, 327, 174, 24], "600 K": [348, 433, 245, 119], "900 K": [-652, -231, 299, 164]}}, "conductivity_over_relaxation_time_1e18_per_ohm_m_s": {"300 K": [0.041, 0.4, 3.4, 14], "600 K": [0.03, 0.29, 2.6, 14], "900 K": [0.09, 0.23, 2.0, 13]}, "conductivity_over_relaxation_time_by_axis_1e18_per_ohm_m_s": {"a": {"300 K": [0.052, 0.52, 4.5, 20], "600 K": [0.039, 0.38, 3.4, 21], "900 K": [0.11, 0.31, 2.8, 21]}, "b": {"300 K": [0.068, 0.67, 5.6, 21], "600 K": [0.049, 0.48, 4.3, 19], "900 K": [0.088, 0.35, 3.1, 16]}, "c": {"300 K": [0.0012, 0.012, 0.12, 0.89], "600 K": [0.0015, 0.013, 0.13, 1.1], "900 K": [0.074, 0.028, 0.12, 1.1]}}, "undoped_seebeck_coefficient_microvolt_per_K": {"600 K": -139, "900 K": -160}, "undoped_seebeck_coefficient_with_scattering_by_density_of_states_microvolt_per_K": {"600 K": -84, "900 K": -30}, "undoped_seebeck_coefficient_by_axis_microvolt_per_K": {"a": {"600 K": -52, "900 K": -53}, "b": {"600 K": 502, "900 K": 342}, "c": {"600 K": -878, "900 K": -650}}, "undoped_conductivity_over_relaxation_time_1e18_per_ohm_m_s": {"600 K": 0.0043, "900 K": 0.092}, "undoped_conductivity_over_relaxation_time_by_axis_1e18_per_ohm_m_s": {"a": {"600 K": 0.0051, "900 K": 0.11}, "b": {"600 K": 0.0038, "900 K": 0.072}, "c": {"600 K": 0.0039, "900 K": 0.097}}, "undoped_carriers_of_each_sign_per_cm3": {"600 K": 6.4e+16, "900 K": 1.7e+18}, "fermi_level_below_the_valence_band_top_eV": {"300 K": [-0.09, -0.03, 0.05, 0.25], "600 K": [-0.24, -0.12, 0.02, 0.23], "900 K": [-0.35, -0.23, -0.05, 0.2]}, "conductivity_mass_in_electron_masses": {"300 K": [0.69, 0.71, 0.83, 2.0], "600 K": [0.96, 0.97, 1.1, 2.1], "900 K": [1.3, 1.3, 1.4, 2.2]}, "seebeck_mass_in_electron_masses": {"300 K": [1.0, 1.0, 0.95, 1.1], "600 K": [0.97, 0.97, 0.95, 1.3], "900 K": [null, 1.1, 1.1, 1.3]}, "highest_power_factor_over_relaxation_time_1e10_W_per_m_K2_s": {"300 K": 5.3, "600 K": 9.6, "900 K": 15}, "doping_at_that_power_factor_per_cm3": {"300 K": 5e+19, "600 K": 1e+20, "900 K": 4e+20}, "seebeck_coefficient_at_that_power_factor_microvolt_per_K": {"300 K": 170, "600 K": 173, "900 K": 153}, "gap_of_these_bands_eV": 0.75}, "structure": {"origin_choice": 2, "cell": {"a": 4.583, "b": 7.231, "c": 9.14}, "sites": [["Ca", "2a", 0.25, 0.25, 0.0728], ["Ca", "4e", 0.25, 0.0098, 0.6611], ["Bi", "2b", 0.25, 0.75, 0.1514], ["As", "2a", 0.25, 0.25, 0.3951]], "relaxed_in": "r²SCAN+rVV10", "starting_structure": "a calculated one from the Alexandria database"}, "ground_state": {"method": "r²SCAN+rVV10", "program": "dft", "energy_above_hull_meV_per_atom": 0, "magnetic_order": "none"}, "notes_on_the_results": {"notes": ["The undoped crystal's own electrons and holes change the coefficient by 10 μV/K or more up to 10¹⁹ per cm³ at 900 K, and the second set's often at heavier doping and lower temperature too. Those values, of which some even have their sign reversed, hang on the gap, and on giving electrons and holes the same relaxation time. r²SCAN usually makes a gap too narrow. HSE06 gives these bands a gap of 0.90 eV.", "The bands have a gap of 0.75 eV, against a gap of 0.99 eV without spin–orbit coupling.", "Within 0.3 eV of their top, the valence bands have maxima at Γ (one valley).", "The sums count the calculated bands' states within 1.2 eV of the band edges, with BoltzTraP2's limit on the Fermi function's argument (fd._FD_XMAX) set to 60. For the second set, our script finds the mean squared velocity at each energy in bins of 0.005 meV, on up to eight randomly shifted k-meshes.", "BoltzTraP2 interpolated the bands from 918 k-points that symmetry leaves distinct, and misses further points near the edges by about 1 meV. The crystal's lattice planes lie up to 9.1 Å apart, so each k-point near a band edge was put on a line of 16 across the zone, at right angles to those planes. As a check, the sums were repeated with lines of half as many, and with a Fourier series that is smoother from one line to the next, each time with other random shifts. That changes the given tables of Seebeck coefficients and conductivities by 1% or less, with a coefficient's size taken as at least 86 μV/K and at most 500. A Seebeck mass is also null where the coefficient is under 10 μV/K in size.", "The undoped values hang on the gap, and the coefficient above all on the assumption that electrons and holes have the same relaxation time. At 600 K they hold only for a perfect crystal, since a real one's defects can outnumber so few carriers. At 300 K so few carriers cross the gap that they aren't given.", "The values without an axis are for grains of all orientations side by side. It can conduct under 5% as well along c as it does at best, so the coefficient there is of little use, and a few carriers of the other sign can set it."]}, "run_times": {"this_property": ["r²SCAN single point, 2 runs (10 atoms): 8 s (36 k-points) and 17 s (120 k-points) on 4 vCPUs (AMD EPYC).", "r²SCAN single point with band energies (10 atoms, 90 k-points, bands at 104 k-points): 16 s on 16 vCPUs (AMD EPYC).", "r²SCAN single point with band energies (10 atoms, 90 k-points, bands at 4 k-points): 14 s on 4 vCPUs (AMD EPYC).", "r²SCAN+SOC single point with band energies, 3 runs (10 atoms, 60 k-points): from 18 s (bands at 36 k-points) to 46 s (bands at 113 k-points) on 16 vCPUs (AMD EPYC), summing to 97 s.", "r²SCAN+SOC single point with band energies, 3 runs (10 atoms, 60 k-points, bands at 246 k-points): 2.3 to 3.1 min each on 16 vCPUs (Intel Xeon), summing to 7.8 min.", "BoltzTraP2, band interpolation and Boltzmann transport, 3 runs (10 atoms, 10 bands): from 12 s (487 irreducible k-points) to 17 s (918 irreducible k-points) on 4 vCPUs (AMD EPYC), summing to 45 s.", "BoltzTraP2, band interpolation and search for valleys (10 atoms, 10 bands, 186 irreducible k-points): 2 s on 4 vCPUs (AMD EPYC).", "Together these used 2.7 vCPU-hours."]}}